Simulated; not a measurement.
{"formula": "YNi6Si6", "space_group": "P-4b2", "property": "surface energy and work function", "of": {"face": "(1 0 0)", "terminations": ["half a plane of Y, with Ni at 0.44 Å beneath it as cut", "half a plane of Y, with Ni at 0.44 Å beneath it as cut"]}, "method": {"name": "r²SCAN on a slab", "program": "dft", "known_error": "In our r²SCAN tests, work functions were 0.2 eV too low on average and up to 0.7 (37 faces of 16 crystals), and five elements' mean surface energies within 21% of measurement; compounds' are untested."}, "notes": ["The slab has no spin, so any moment that Ni would take up at the face is left out.", "The surface stress is rough: in our test on one face of a metal, it went from 0.8 to 1.9 N/m with the mesh and the thickness.", "The cut leaves half of one plane on each side, and a face that ends in a whole plane can have very different values.", "The cut breaks 18.8 Ni–Si (2.26 to 2.39 Å), 14.1 Y–Ni (3.07 to 3.26 Å), 14.1 Y–Si (3.04 to 3.30 Å), 5.9 Ni–Ni (2.57 to 2.82 Å) and 4.7 Si–Si (2.47 to 2.59 Å) bonds per nm², for the two new faces together.", "The slab's two sides end in the same planes, but their atoms may lie differently, so its energy and stress are their means, and any pair of numbers has one for each.", "The slab is bare and stoichiometric. A learned potential (PET-OMat) chose its cut and starting positions, from which r²SCAN relaxed it, with its middle held. A reconstruction may have been missed, and no other thickness was tried."], "caution": "The crystal's structure or ground state is in some doubt; see the notes after the results.", "values": {"mean_surface_energy_J_per_m2": 1.78, "work_function_eV": [4.1, 4.06], "mean_tensile_surface_stress_averaged_over_directions_N_per_m": 2.1, "outer_atoms_move_out_from_slab_middle_A": [{"Y": -0.34}, {"Y": -0.28}]}, "structure": {"cell": {"a": 7.674, "c": 11.092}, "sites": [["Y", "2c", 0, 0.5, 0], ["Y", "2d", 0, 0.5, 0.5], ["Ni", "8i", 0.0571, 0.3107, 0.249], ["Ni", "8i", 0.1246, 0.8647, 0.9266], ["Ni", "8i", 0.158, 0.1773, 0.6237], ["Si", "8i", 0.0694, 0.7119, 0.7491], ["Si", "8i", 0.1093, 0.1372, 0.4209], ["Si", "8i", 0.1573, 0.8313, 0.1311]], "relaxed_in": "r²SCAN", "starting_structure": "a calculated one from the Materials Cloud three-dimensional crystals database, as copied in the data set Massive Atomic Diversity", "slab": {"atoms": 104, "thickness_A": 15.3, "surface_cell": {"a": 7.67, "b": 11.09, "gamma": 90.0}}}, "ground_state": {"method": "r²SCAN", "program": "dft", "energy_above_hull_meV_per_atom": 0, "magnetic_order": "none"}, "notes_on_the_results": {"notes": ["Another cut of this face gives 1.8 J/m², as the mean of its two sides.", "The remaining notes are on the crystal's structure and ground state.", "Learned potentials relaxed some other structures of this formula and put them higher, and DFT didn't calculate them, so one may still be lower."]}, "run_times": {"this_property": ["The learned potential PET-OMat, first guess at the structure, which DFT may not use (52 atoms): 11 s on 4 vCPUs (AMD EPYC).", "The learned potential PET-OMat, screening and relaxations of candidate slabs, 4 runs: from 1.7 min (at most 112 atoms, 1 face) to 8.7 min (at most 181 atoms, 5 faces) on 16 vCPUs (AMD EPYC), summing to 19 min.", "r²SCAN relaxation in a fixed cell, 6 runs (cell with vacuum): from 2.0 min (52 atoms, 25 k-points, 4 steps) to 9.3 min (104 atoms, 20 k-points, 5 steps) on 16 vCPUs, summing to 27 min.", "r²SCAN single point, 9 runs: from 49 s (52 atoms, 64 k-points, cell with vacuum) to 10 min (104 atoms, 40 k-points, cell with vacuum) on 16 vCPUs, summing to 45 min.", "Together these used 24 vCPU-hours.", "These runs were for 6 cuts of its faces together."]}}